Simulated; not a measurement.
{"fragment": "cyclo[CCH2CH2CHCHCHCH2CH]", "formula": "C8H10", "face": "θ-CuAl₂(001)", "about": "Part of a network of reactions for the thermal atomic layer deposition of CuAl2 on itself. The slab was cut from the crystal at rev-vdW-DF2's lattice (a = 6.044, c = 4.870 Å), and is 7.1 Å thick, with its lowest 55% of atoms held and Al outermost. In rev-vdW-DF2 it had the lowest surface energy of 29 endings of 9 low-index faces that aren't polar, each in its smallest cell, at chemical potentials midway between those of the film's equilibria with its two neighbouring solids. In rev-vdW-DF2's tests of this slab with Cl, CO and an adatom, a finer k-mesh than the energies' moved an energy of adsorption by up to 0.07 eV (5.8%), a wider cell (where the site was the same) by 0.02 eV (1.8%), and more held layers by 0.10 eV (8.0%), where the percentages are of those energies' mean size. The film is taken to be this form of the crystal, though it may grow in another, or be amorphous.", "method": "Plane-wave PAW DFT. rev-vdW-DF2 made the structures and vibrations, from starts that learned potentials proposed, and r²SCAN+rVV10, optB88-vdW and RPBE are single points on those structures. optB88-vdW is close kin to rev-vdW-DF2, so their agreement shows little, and RPBE has no dispersion, so it binds large fragments too weakly. A star marks what is adsorbed. Each fragment is alone in its cell on a clean face, where a film that grows is crowded and rough. Energies are electronic, with no zero-point energy unless they say so. The slab is Al64Cu24, with its lowest 48 atoms held, in a cell of 1.46 nm² by 25 Å, with a dipole correction. Its k-mesh is 3×3 for structures and 3×3 for energies, which are extrapolated from a Gaussian smearing of 0.2 eV. Each energy had a search for lower electronic states. rev-vdW-DF2's also tested for a magnet, and the other methods have spin only where it found one. Free molecules and solids were relaxed in rev-vdW-DF2 too, in cells and meshes of their own, and each method has one cutoff for them and the slab. Atoms count as bonded within 1.22 times the sum of their covalent radii plus 0.1 Å, and hollows of different stacking aren't told apart. Wavenumbers are with the slab held still, so by the reduced mass the stretch of a bond to one of its atoms is too low, by up to about half where that atom is much the lighter.", "search": "The learned potential PET-MAD relaxed 112 starts, which were made by docking it at random sites. It then tried 96 changes to the lowest. Another learned potential relaxed 144 more starts. DFT relaxed 2 of the proposed structures.", "known_errors": ["Against 9 binding energies of H, O and small molecules on Ru, Rh and Ir, derived from measurements, the mean absolute error was 0.33 eV (29% of the mean size) in rev-vdW-DF2, 0.49 (43%) in r²SCAN+rVV10, 0.33 (29%) in optB88-vdW and 0.29 (25%) in RPBE. In rev-vdW-DF2, all of them were too strong. RPBE's error is mostly that of NH₃ and two alkanes, which it binds too weakly or not at all. In rev-vdW-DF2, 7 differences between them of over 0.2 eV (0.61 on average) were 25% off, and 100% had the right sign. So rev-vdW-DF2 missed our pass mark (0.2 eV and 25%, with differences under 50% off and 85% right in sign). Trends between faces are barely tested. No measured case had a halogen, a precursor or a large ligand, or was on Mo or a compound.", "A random 75 early fragments were searched again, about three times as hard and from another seed. In rev-vdW-DF2 that found a state over 0.1 eV lower (3% of a mean formation energy) in 6 of them, by at most 0.8 eV. The larger ones among them had had about 50 to 65 starts on PET-MAD, where later ones have 112."], "first_starts_that_became_something_else_on_PET-MAD": {"[CH]1[CH2][CH][CH]2[CH][CH2][CH2][C]12*": 11, "[CH]1[CH][CH]2[CH2][CH][C]2[CH2][CH2]1*": 2, "[C]1[CH][CH2][CH]2[CH][CH]2[CH2][CH2]1*": 2, "CH2CHCHCHCH2CHCCH2*": 1, "others": 3}, "formation_energy_eV": {"reaction": "8 CH4(g) → cyclo[CCH2CH2CHCHCHCH2CH]* + 11 H2(g)", "rev-vdW-DF2": 7.54, "r²SCAN+rVV10": 8.68, "optB88-vdW": 7.33, "RPBE": 9.89, "range": "2.56 eV, 31% of their mean size (1.35 eV without RPBE)", "signs": "agree"}, "in_rev-vdW-DF2": {"bonded": "C to 2 Al; C to 1 Al (×2)", "bonds_to_the_slab_Å": {"C1–Al(s)": [2.04, 2.05], "C2–Al(s)": [2.01], "C7–Al(s)": [2.08]}, "own_bonds_Å": {"C1–C2": 1.54, "C2–C4": 1.55, "C4–C7": 1.53, "C7–C9": 1.48, "C9–C11": 1.36, "C11–C13": 1.5, "C1–C16": 1.53, "C13–C16": 1.55}, "bader_charge_e": -2.58, "bader_charges_e": {"C1": -1.22, "C2": -0.6, "C4": 0.05, "C7": -0.55, "C9": -0.08, "C11": -0.08, "C13": 0.05, "C16": 0.04}, "work_function_eV": {"clean": 4.06, "with_it": 4.02}, "largest_move_of_a_slab_atom_Å": 0.64, "poses_and_their_eV_above_it_on_the_structures_mesh": [["C to 2 Al; C to 1 Al (×2)", 0.0], ["C to 2 Al; C to 1 Al (×2)", 0.31]], "structure_Å": "C1 0.00 0.00 1.65; C2 -0.42 -1.43 2.03; H3 -1.38 -1.38 2.60; C4 0.55 -2.32 2.85; H5 0.50 -2.05 3.92; H6 0.18 -3.36 2.80; C7 2.01 -2.32 2.39; H8 2.53 -3.20 2.81; C9 2.86 -1.14 2.68; H10 3.91 -1.28 2.40; C11 2.59 0.08 3.23; H12 3.43 0.77 3.29; C13 1.30 0.55 3.84; H14 0.89 -0.22 4.50; H15 1.51 1.42 4.48; C16 0.20 0.97 2.83; H17 0.44 1.98 2.44; H18 -0.75 1.07 3.39; Al(s) -1.32 0.83 0.32; Al(s) 1.56 0.20 0.35; Al(s) -0.91 -2.30 0.29; Al(s) 2.30 -2.85 0.40"}, "run_times": ["a search for a fragment's poses with the learned potential PET-MAD (106 atoms): 636 s on 16 vCPUs (AMD EPYC).", "relaxations with a learned potential, and not DFT (106 atoms): 23 s on one shared H100.", "rev-vdW-DF2 relaxation of a slab, 3 runs (88 to 106 atoms): 45 to 176 s each on 16 vCPUs (AMD EPYC).", "rev-vdW-DF2 single point on a slab, with a search for lower electronic states, 3 runs (88 to 106 atoms): 29 to 315 s each on 16 vCPUs (AMD EPYC, Intel Xeon).", "r²SCAN+rVV10 single point on a slab, with a search for lower electronic states, 2 runs (88 to 106 atoms): 112 to 123 s each on 16 vCPUs (AMD EPYC).", "optB88-vdW single point on a slab, with a search for lower electronic states, 2 runs (88 to 106 atoms): 32 to 56 s each on 16 vCPUs (AMD EPYC).", "RPBE single point on a slab, with a search for lower electronic states, 2 runs (88 to 106 atoms): 34 to 39 s each on 16 vCPUs (AMD EPYC).", "rev-vdW-DF2 force constants of an adsorbate by finite differences in the DFT code, 3 runs (106 atoms): 843 to 2,626 s each on 16 vCPUs (AMD EPYC, Intel Xeon)."]}